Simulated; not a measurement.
{"property": "formation energy and charge levels of a defect in a 2D semiconductor or insulator", "host": "monolayer SnSe (puckered)", "formula": "SnSe", "defect": "Zn on a site of Sn", "symbol": "Zn_Sn", "series": ["Atoms on a site of Sn, in monolayer SnSe, with what is put in changing", "Monolayers with Zn on the site of a cation, with the host changing"], "method": "Plane-wave PAW DFT in our DFT code, on a free-standing monolayer that repeats only in its plane, with no symmetry and no vibrations. r²SCAN+rVV10 made 84 rough relaxations in a cell of 48 sites at one k-point, from different sites, remade bonds, random moves and net spins, and from the lowest neutral shapes among 120 relaxations in the learned potential PET-MAD and in another. r²SCAN+rVV10 relaxed the lowest few at each charge in the main cell of 100 sites at Γ, and HSE06, which has no dispersion here, relaxed the lowest few of those, and each charge's shape at the next. r²SCAN+rVV10 also tried HSE06's lowest. rev-vdW-DF2 relaxed only r²SCAN+rVV10's lowest, or failing that HSE06's. Each of these three functionals has its own lattice, which is held. Forces were brought under 0.025 eV/Å. The charges from −2 to +2 were tried. The screened hybrid is a single point on HSE06's structure. It is r²SCAN with a share of exact exchange that follows the sheet's calculated screening, from 7% at short range to 100% at long range. Spin–orbit coupling is only in the values that name it, which are single points with any moment along the normal. Each listed charge's lowest state in the main cell was tested by our DFT code's search for lower electronic states. A charged cell is corrected to a lone defect by our own form of the dielectric-slab correction (after Komsa and others, Phys. Rev. X 4, 031044), with r²SCAN+rVV10's static polarisabilities and the far atoms' potentials.", "lab_check_and_known_error": "This kind missed its lab check for levels, sites and ionisation energies, and passed it for the type of doping. The levels were measured by tunnelling in Mo and W dichalcogenides on substrates, while these sheets are free, and are themselves uncertain by 0.1 to 0.35 eV. With spin–orbit shifts added, HSE06's one-electron levels missed 21 measured depths by 0.30 eV on average (14% of the gap, against a mark of 10%), mostly by being shallower, and ordered 87% of clearly different pairs rightly. Its charge transition levels missed 12 by 0.29 eV (15%), the screened hybrid's by 0.27 (14%), and both ordered only 55% rightly. HSE06 had the measured type of doping in 24 of 26 cases, and the site, shape or spin in 10 of 14, some of them measured on thicker crystals, and two hosts' ionisation energies missed by 3% on average. Before doubtful measurements were set aside those were 25 of 29, 10 of 15 and, for three hosts, 6%. No formation energy was checked against a measurement. In r²SCAN+rVV10, and mostly in Mo and W dichalcogenides, a cell about twice as large moved formation energies and levels by 0.02 eV on average (under 1% of the mean energy or gap), though a shallow carrier's can move by 0.2. In that functional VASP repeated 49 formation energies to 0.02 eV on average (0.7% of their mean size), and 99 levels to under 0.01 eV (0.3% of the gap). In 59 cases from across this kind, a search with three times the starts found an HSE06 state that was over 0.1 eV lower (4% of a typical gap) at 10 of 195 charges, by up to 0.85 eV, though at none in a Mo or W dichalcogenide.", "definitions": "A defect counts as named while its guests stay near their sites and no other atom leaves its own by most of a bond. Other defects of the same atoms, such as swaps, weren't searched in full. Charge transition levels are thermodynamic, between the lowest shapes and spins found at each charge, and include the weakly screened energy of charging a sheet in vacuum. Of the band gaps, only the screened hybrid's and G₀W₀'s have that energy too, so a level just beyond another method's edge (a negative depth) can be inside a free sheet's gap. The screened hybrid's depths can be a few tenths of an eV too large, as its gap is mostly wider than G₀W₀'s and lacks spin–orbit coupling. A substrate or a dielectric would narrow the gap, and make donors and acceptors shallower. A carrier spreads over the cell if its mean weight on the outer half of the atoms is over 60% of that on all. A charge that is only such a carrier isn't counted, and a method that doesn't hold a charge has no value for its levels. A defect that is positive at mid-gap acts as a donor, and one that is negative as an acceptor, while a neutral one may still be a deep trap. There two charges are given where a level lies within 0.1 eV, and a neutral defect's spread carrier counts as given up. The screening length is 2π times the in-plane polarisability. One-electron levels are Kohn–Sham eigenvalues above that method's valence band, aligned by the far atoms with no charge correction. They're among the ten bands on either side of the last filled one, less those that spread over the cell. Without spin or spin–orbit coupling each holds two electrons. HSE06's solid reservoirs have r²SCAN+rVV10's cells, which are scaled to its own minimum unless they hold layers, chains or molecules. In a limit that is rich in one of the host's elements, the monolayer sets the other's, and no further compound is considered. A method in which the monolayer is unstable against its elements has no such limits. Heights count from the bent sheet, and nearest atoms are in Å from the defect's middle, with z along the normal. Moments are Hirshfeld's. A small v is a vacancy.", "notes": ["Zn_Sn(+2) fits the model of its charge poorly, so its correction is less sure.", "At the charge +1, HSE06 didn't hold a further hole at the defect.", "In the screened hybrid the charge +2 is stable over less than 0.15 eV, which is within the method's error."], "host_values": {"lattice_constants_Å": {"HSE06": [4.196, 4.51], "r²SCAN+rVV10": [4.168, 4.492], "rev-vdW-DF2": [4.267, 4.393]}, "bonds_in_HSE06_Å": {"Sn–Se": [2.69, 2.82]}, "band_gap_eV": {"HSE06": 1.6, "screened hybrid": 2.19, "r²SCAN+rVV10": 1.39, "rev-vdW-DF2": 1.01, "r²SCAN+rVV10 with spin–orbit coupling": 1.3, "G₀W₀ from r²SCAN, on HSE06's structure": 2.22}, "valence_band_from_the_vacuum_eV": {"HSE06": -4.77, "screened hybrid": -5.08, "r²SCAN+rVV10": -4.65, "rev-vdW-DF2": -4.53, "r²SCAN+rVV10 with spin–orbit coupling": -4.64}, "static_screening_length_in_r²SCAN+rVV10_Å": 116.7, "carriers_trapped_by_the_perfect_sheet": {"about": "In the same cells and methods, the sheet with no defect was searched for a pair of holes or of electrons that traps itself, from joined atoms and broken bonds, and in HSE06 for a single carrier, from a few distortions. A positive depth means that they are lower trapped than in the band, and a negative one that the state is metastable. No barrier to trapping was calculated, and none of this was checked against a measurement.", "states": [{"carriers": "two electrons", "structure_in_HSE06": "Of the host's atoms, these have drawn together: Se–Sn from 3.37 to 2.87 Å, Se–Sn from 3.37 to 2.95 Å and Sn–Sn from 4.20 to 3.13 Å. Of the host's atoms, these have drawn apart: Se–Sn from 2.82 to 3.43 Å (×2). The sheet bends by 0.4 Å across the cell.", "transition": "(0/-2)", "below_the_conduction_band_eV": {"HSE06": -0.22, "screened hybrid": 0.1, "r²SCAN+rVV10": -0.31}}]}, "formation_energy_eV_per_formula_unit": {"HSE06": -0.79, "r²SCAN+rVV10": -0.65, "rev-vdW-DF2": -0.69}}, "formation_energy_when_neutral_eV": {"from hcp Zn and α-Sn": {"HSE06": -0.3, "r²SCAN+rVV10": -0.14, "rev-vdW-DF2": 0.06}, "on the two limits": "They are lower bounds, since a guest's own compounds with the host's elements may form first, which can raise them by several eV.", "Sn-rich, with Zn from hcp Zn": {"HSE06": -0.3, "r²SCAN+rVV10": -0.14, "rev-vdW-DF2": 0.06}, "Se-rich, with Zn from hcp Zn": {"HSE06": -1.09, "r²SCAN+rVV10": -0.79, "rev-vdW-DF2": -0.62}}, "charge_with_the_Fermi_level_at_mid_gap": {"HSE06": "0", "screened hybrid": "0", "r²SCAN+rVV10": "0", "rev-vdW-DF2": "0"}, "charges_stable_within_the_gap": {"HSE06": [0], "screened hybrid": [2, 0, -2]}, "charge_transition_levels": [{"transition": "(+2/0)", "caution": "Some of these results are doubtful; see the notes after them.", "from_the_vacuum_eV": {"HSE06": -4.99, "screened hybrid": -5.05, "r²SCAN+rVV10": -5.03, "r²SCAN+rVV10 with spin–orbit coupling": -5.03}, "above_the_valence_band_eV": {"HSE06": -0.21, "screened hybrid": 0.03, "r²SCAN+rVV10": -0.38, "r²SCAN+rVV10 with spin–orbit coupling": -0.39}, "below_the_conduction_band_eV": {"HSE06": 1.81, "screened hybrid": 2.16, "r²SCAN+rVV10": 1.77, "r²SCAN+rVV10 with spin–orbit coupling": 1.69}, "notes_on_the_results": {"caution": ["At the charge +2 the carrier is lower when spread over the cell in r²SCAN+rVV10, where a higher state that holds it is counted. In the screened hybrid the two carriers come together (negative U), as no stable state was found at the charge +1."]}}, {"transition": "(0/-1)", "caution": "Some of these results are doubtful; see the notes after them.", "from_the_vacuum_eV": {"HSE06": -3.1, "screened hybrid": -3.19, "r²SCAN+rVV10": -3.2, "rev-vdW-DF2": -3.24, "r²SCAN+rVV10 with spin–orbit coupling": -3.22}, "above_the_valence_band_eV": {"HSE06": 1.67, "screened hybrid": 1.9, "r²SCAN+rVV10": 1.45, "rev-vdW-DF2": 1.3, "r²SCAN+rVV10 with spin–orbit coupling": 1.42}, "below_the_conduction_band_eV": {"HSE06": -0.07, "screened hybrid": 0.29, "r²SCAN+rVV10": -0.07, "rev-vdW-DF2": -0.29, "r²SCAN+rVV10 with spin–orbit coupling": -0.12}, "notes_on_the_results": {"caution": ["In HSE06 and the screened hybrid the perfect sheet's own level for trapped electrons is deeper than this one or within 0.2 eV of it, so in this step the defect holds them little better, if at all. In HSE06 the charge -1 is never the lowest (negative U)."]}}, {"transition": "(-1/-2)", "from_the_vacuum_eV": {"HSE06": -3.18, "screened hybrid": -3.21, "r²SCAN+rVV10": -3.16, "rev-vdW-DF2": -3.27, "r²SCAN+rVV10 with spin–orbit coupling": -3.19}, "above_the_valence_band_eV": {"HSE06": 1.59, "screened hybrid": 1.87, "r²SCAN+rVV10": 1.49, "rev-vdW-DF2": 1.26, "r²SCAN+rVV10 with spin–orbit coupling": 1.46}, "below_the_conduction_band_eV": {"HSE06": 0.01, "screened hybrid": 0.32, "r²SCAN+rVV10": -0.1, "rev-vdW-DF2": -0.25, "r²SCAN+rVV10 with spin–orbit coupling": -0.16}, "notes_on_the_results": {"caution": ["In HSE06 the charge -1 is never the lowest (negative U)."]}}, {"transition": "(0/-2)", "from_the_vacuum_eV": {"HSE06": -3.14, "screened hybrid": -3.2, "r²SCAN+rVV10": -3.18, "rev-vdW-DF2": -3.25, "r²SCAN+rVV10 with spin–orbit coupling": -3.2}, "above_the_valence_band_eV": {"HSE06": 1.63, "screened hybrid": 1.88, "r²SCAN+rVV10": 1.47, "rev-vdW-DF2": 1.28, "r²SCAN+rVV10 with spin–orbit coupling": 1.44}, "below_the_conduction_band_eV": {"HSE06": -0.03, "screened hybrid": 0.31, "r²SCAN+rVV10": -0.08, "rev-vdW-DF2": -0.27, "r²SCAN+rVV10 with spin–orbit coupling": -0.14}, "notes_on_the_results": {"caution": ["In HSE06 the perfect sheet's own level for trapped electrons is deeper than this one or within 0.2 eV of it, so in this step the defect holds them little better, if at all."]}}], "agreement_of_the_methods": "HSE06, r²SCAN+rVV10 and rev-vdW-DF2 disagree on the sign of the formation energy from the elements, and span 0.36 eV, or 120% of the largest. HSE06, screened hybrid, r²SCAN+rVV10 and rev-vdW-DF2 agree on its charge at mid-gap. From the vacuum, the 3 functionals' (+2/0) levels span 0.06 eV, or 4% of HSE06's gap. From the vacuum, the 4 functionals' (0/-1) levels span 0.14 eV, or 9% of HSE06's gap. From the vacuum, the 4 functionals' (-1/-2) levels span 0.11 eV, or 7% of HSE06's gap. From the vacuum, the 4 functionals' (0/-2) levels span 0.11 eV, or 7% of HSE06's gap.", "states": [{"charge": 2, "method": "HSE06", "net_spin_μB": 0, "structure": "One Zn lies 0.84 Å inwards and 0.26 Å sideways from a site of Sn, with 4 Se at 2.49, 2.52, 2.57 and 2.60 Å. Of the host's atoms, these have drawn together: Se–Sn from 3.37 to 2.56 Å, Se–Sn from 3.37 to 2.83 Å and Se–Sn from 3.37 to 2.88 Å. Of the host's atoms, these have drawn apart: Se–Sn from 2.82 to 3.36 Å, Se–Sn from 2.82 to 3.85 Å and Se–Sn from 2.82 to 3.96 Å.", "Bader_charges_e": ["Zn +0.84"], "one_electron_levels_in_the_gap_eV": {"HSE06": ["1.27: empty, 55% on Se, 44% on Sn"], "r²SCAN+rVV10 with spin–orbit coupling": ["0.75 (×2): empty"]}, "charge_correction_eV": 1.64, "nearest_atoms": ["Zn 0.00 0.00 0.66", "Se 2.01 -1.32 1.64", "Se -1.26 2.10 1.08", "Se -1.83 -1.67 1.10", "Se 0.86 -0.10 -1.76", "Sn 2.06 -2.13 -0.77", "Se 2.45 2.73 1.20", "Sn -1.99 -2.10 -1.54", "Sn -1.99 2.48 -1.50", "Sn -3.92 0.15 1.43", "Sn 2.50 2.35 -1.47"], "next_states_found": [{"higher_by_eV": {"HSE06": 0.08}, "net_spin_μB": 0, "structure": "One Zn lies 0.99 Å inwards and 0.56 Å sideways from a site of Sn, with 3 Se at 2.42 (×2) and 2.44 Å. Of the host's atoms, these have drawn together: Se–Sn from 3.37 to 2.58 Å and Se–Sn from 3.37 to 2.86 Å. Of the host's atoms, these have drawn apart: Se–Sn from 2.82 to 3.96 Å. The sheet bends by 0.3 Å across the cell."}]}, {"charge": 0, "method": "HSE06", "net_spin_μB": 0, "structure": "One Zn lies 0.79 Å inwards and 0.66 Å sideways from a site of Sn, with 3 Se at 2.38 and 2.42 (×2) Å.", "Bader_charges_e": ["Zn +0.80"], "one_electron_levels_in_the_gap_eV": {"HSE06": [], "r²SCAN+rVV10 with spin–orbit coupling": []}, "nearest_atoms": ["Zn 0.00 0.00 0.53", "Se 0.00 1.11 -1.57", "Se 2.03 -1.15 1.16", "Se -2.03 -1.15 1.16", "Se -2.07 3.25 1.12", "Se 2.07 3.25 1.11", "Sn 2.15 -1.64 -1.52", "Sn -2.16 -1.64 -1.52", "Se 0.00 -3.47 -1.31", "Sn 0.00 -3.84 1.37", "Sn -4.15 0.74 1.33", "Sn 4.14 0.74 1.33"], "next_states_found": [{"higher_by_eV": {"HSE06": 0.16}, "net_spin_μB": 0, "structure": "One Zn lies 0.72 Å inwards and 0.27 Å sideways from a site of Sn, with 4 Se at 2.49, 2.54 (×2) and 2.56 Å. Of the host's atoms, these have drawn together: Se–Sn from 3.37 to 2.90 Å. Of the host's atoms, these have drawn apart: Se–Sn from 2.82 to 4.03 Å. The sheet bends by 0.2 Å across the cell."}]}, {"charge": -1, "method": "HSE06", "net_spin_μB": 1, "structure": "One Se lies 0.48 Å outwards and 1.28 Å sideways from a site of Se, with 1 Zn at 2.46 Å and 2 Sn at 2.73 and 2.80 Å. From it, that site's other neighbours are 1 Sn at 3.79 Å. One Zn lies 0.63 Å inwards and 0.32 Å sideways from a site of Sn, with 4 Se at 2.46, 2.50 (×2) and 2.57 Å. Around a taken site of Se, Sn–Sn has closed from 4.20 to 3.27 Å. Those two sites are 3.38 Å apart.", "largest_moments_μB": ["Sn 0.40", "Sn 0.19", "Se 0.06"], "Bader_charges_e": ["Se -0.89", "Zn +0.82"], "one_electron_levels_in_the_gap_eV": {"HSE06": ["0.67: up, filled, 65% on Sn, 34% on Se", "1.45: down, empty, 69% on Sn, 30% on Se"], "r²SCAN+rVV10 with spin–orbit coupling": ["0.61: filled", "1.18: empty"]}, "charge_correction_eV": 0.47, "nearest_atoms": ["Se -0.12 0.32 1.72", "Zn 1.06 -1.63 0.79", "Sn -0.93 0.90 -0.82", "Sn -2.78 2.92 0.96", "Se 1.22 -1.03 -1.62", "Se 3.08 -3.03 1.27", "Se -0.89 -3.27 1.17", "Sn 1.23 2.77 1.61", "Sn -2.96 -1.44 1.52", "Se 3.43 1.23 1.14", "Sn 3.18 -3.46 -1.40", "Sn -0.96 -3.62 -1.49", "Se 1.09 3.38 -1.05", "Se -3.00 -1.03 -1.13", "Sn 3.24 0.83 -1.55", "Se -5.06 1.35 1.14", "Sn 5.29 -1.32 1.43"]}, {"charge": -2, "method": "HSE06", "net_spin_μB": 0, "structure": "One Se lies 0.47 Å outwards and 1.38 Å sideways from a site of Se, with 1 Zn at 2.43 Å and 2 Sn at 2.77 Å. From it, that site's other neighbours are 1 Sn at 3.88 Å. One Zn lies 0.65 Å inwards and 0.33 Å sideways from a site of Sn, with 4 Se at 2.43, 2.48, 2.52 and 2.60 Å. Around a taken site of Se, Sn–Sn has closed from 4.20 to 3.66 Å. Those two sites are 3.37 Å apart. Of the host's atoms, these have drawn together: Se–Sn from 3.37 to 2.81 Å and Sn–Sn from 4.20 to 3.05 Å. Of the host's atoms, these have drawn apart: Se–Sn from 2.82 to 3.54 Å.", "Bader_charges_e": ["Se -0.89", "Zn +0.82"], "one_electron_levels_in_the_gap_eV": {"HSE06": ["0.82: filled, 72% on Sn, 27% on Se"], "r²SCAN+rVV10 with spin–orbit coupling": ["0.78 (×2): filled"]}, "charge_correction_eV": 1.83, "nearest_atoms": ["Se -0.09 0.28 1.71", "Zn 1.06 -1.62 0.72", "Sn -1.17 1.12 -0.71", "Sn -2.85 2.93 1.08", "Se 1.31 -1.20 -1.71", "Se 3.09 -3.04 1.17", "Sn 1.19 2.74 1.58", "Se -0.93 -3.23 1.13", "Sn -2.96 -1.35 1.49", "Se 3.40 1.22 1.09", "Sn 3.10 -3.36 -1.53", "Sn -1.01 -3.56 -1.53", "Se 1.05 3.40 -1.07", "Se -3.07 -0.98 -1.15", "Sn 3.20 0.78 -1.60", "Sn 5.27 -1.33 1.36", "Sn 1.13 -5.73 1.33"], "next_states_found": [{"higher_by_eV": {"HSE06": 0.02}, "net_spin_μB": 0, "structure": "One Se lies 0.43 Å outwards and 1.34 Å sideways from a site of Se, with 1 Zn at 2.45 Å and 3 Sn at 2.73, 2.82 and 3.09 Å. From it, that site's other neighbours are 1 Sn at 4.06 Å. One Zn lies 0.67 Å inwards and 0.39 Å sideways from a site of Sn, with 4 Se at 2.45, 2.47, 2.50 and 2.58 Å. Around a taken site of Se, Sn–Sn has closed from 4.20 to 3.50 Å. Those two sites are 3.38 Å apart. Of the host's atoms, these have drawn together: Se–Sn from 3.37 to 2.83 Å and Sn–Sn from 4.20 to 3.09 Å. Of the host's atoms, these have drawn apart: Se–Sn from 2.82 to 3.58 Å. The sheet bends by 0.2 Å across the cell."}]}], "lowest_neutral_shapes_of_the_search": [{"method": "r²SCAN+rVV10, roughly, in the small cell", "above_the_lowest_eV": 0.0, "net_spin_μB": 0, "structure": "One Zn lies 0.83 Å inwards and 0.63 Å sideways from a site of Sn, with 3 Se at 2.37 and 2.41 (×2) Å."}, {"method": "r²SCAN+rVV10, roughly, in the small cell", "above_the_lowest_eV": 0.12, "net_spin_μB": 0, "structure": "One Zn lies 0.77 Å inwards and 0.24 Å sideways from a site of Sn, with 4 Se at 2.47, 2.52 and 2.54 (×2) Å. Of the host's atoms, these have drawn together: Se–Sn from 3.36 to 2.87 Å. Of the host's atoms, these have drawn apart: Se–Sn from 2.81 to 4.05 Å."}, {"method": "r²SCAN+rVV10, roughly, in the small cell", "above_the_lowest_eV": 0.71, "net_spin_μB": 0, "structure": "One Zn lies 0.69 Å inwards and 1.36 Å sideways from a site of Sn, with 3 Se at 2.36 and 2.39 (×2) Å. From it, that site's other neighbours are 2 Se at 4.04 and 4.07 Å. Of the host's atoms, these have drawn together: Se–Sn from 3.36 to 2.97 Å."}], "run_times": ["r²SCAN+rVV10 single point in our DFT code (48 atoms): 23 s on 4 vCPUs (AMD EPYC).", "r²SCAN+rVV10 rough relaxations of the search, up to eight in turn, in our DFT code, 18 runs (48 atoms): 104 to 2,971 s each on 4 vCPUs (AMD EPYC, Intel Xeon).", "relaxations with a learned potential, and not DFT (48 atoms): 8 s on one shared H100.", "relaxations with the learned potential PET-MAD, and not DFT (48 atoms): 55 s on 16 vCPUs (Intel Xeon).", "r²SCAN+rVV10 single point in our DFT code, 6 runs (100 atoms): 43 to 116 s each on 16 vCPUs (AMD EPYC, Intel Xeon).", "r²SCAN+rVV10 relaxation in our DFT code, 13 runs (100 atoms): 105 to 627 s each on 16 vCPUs (AMD EPYC, Intel Xeon).", "HSE06 single point in our DFT code (100 atoms): 12 s on one H200.", "HSE06 relaxation in our DFT code, 13 runs (100 atoms): 14 to 38 s each on one H100.", "HSE06 search for a lower electronic state in our DFT code, 6 runs (100 atoms): 34 to 45 s each on one H100.", "r²SCAN+rVV10 search for a lower electronic state in our DFT code, 5 runs (100 atoms): 163 to 517 s each on 16 vCPUs (AMD EPYC, Intel Xeon).", "screened hybrid single point in our DFT code (100 atoms): 36 s on one H200.", "screened hybrid single point with a search for a lower electronic state in our DFT code, 4 runs (100 atoms): 49 to 107 s each on one H100.", "rev-vdW-DF2 single point in our DFT code (100 atoms): 33 s on 16 vCPUs (AMD EPYC).", "rev-vdW-DF2 relaxation with a search for a lower electronic state in our DFT code, 4 runs (100 atoms): 112 to 239 s each on 16 vCPUs (AMD EPYC, Intel Xeon).", "r²SCAN+rVV10 spin–orbit single point in our DFT code (100 atoms): 15 s on one H200.", "r²SCAN+rVV10 spin–orbit single point with a search for a lower electronic state in our DFT code, 4 runs (100 atoms): 13 to 46 s each on one H100."]}